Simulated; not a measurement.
{"formula": "YbCuGe", "space_group": "P6_3/mmc", "property": "plasma frequency and Fermi velocity", "method": {"name": "r²SCAN", "program": "The DFT code and BoltzTraP2 26.3.1", "known_error": "In our tests on 28 metals, its plasma frequencies missed the measured ones by 13% in the median and were mostly too high, most of all in the magnets Fe and FeSn, at 1.7 and 2.6 times the measured."}, "notes": ["BoltzTraP2 interpolated the bands from 2655 irreducible k-points. The sums over the Fermi surface are at 300 K, without spin–orbit coupling. The plasma frequency is Drude's, unscreened. All electrons are taken to have one mean free path λ, which isn't calculated. Correlations that make electrons heavier are left out.", "These are the figures of the magnetic order that is given, and can change much with that order.", "The remaining notes are on the crystal's structure and ground state.", "A real form can lie above another if it is made at high pressure or temperature. DFT can also misrank two forms, as r²SCAN puts rutile above anatase, and hcp Co above bcc.", "r²SCAN binds trivalent Yb too weakly, by about 0.6 eV for each Yb atom beyond its usual error, and divalent YbCl₂ by 0.4, in our tests against measurement. It also puts Yb's filled 4f levels too high, which narrows the gap of a compound of divalent Yb or closes it."], "caution": "The crystal's structure or ground state is in some doubt; see the notes after the results.", "structure": {"cell": {"a": 4.167, "c": 7.626}, "sites": [["Yb", "2a", 0, 0, 0], ["Cu", "2c", "1/3", "2/3", 0.25], ["Ge", "2d", "1/3", "2/3", 0.75]], "relaxed_in": "r²SCAN", "starting_structure": "a measured one from the Crystallography Open Database"}, "values": {"plasma_frequency_eV": 2.98, "rms_fermi_velocity_1e5_m_per_s": 1.84, "resistivity_times_mean_free_path_1e-16_ohm_m2": 14.2, "lowest_plasma_frequency_eV": 2.04, "highest_plasma_frequency_eV": 3.35, "resistivity_times_mean_free_path_along_best_axis_1e-16_ohm_m2": 13.1, "resistivity_times_mean_free_path_along_worst_axis_1e-16_ohm_m2": 17.0}, "ground_state": {"method": "r²SCAN", "program": "dft", "energy_above_hull_meV_per_atom": 16, "magnetic_order": "antiferromagnetic", "kind_of_order_is_decided_in_this_method": false}, "notes_on_the_results": {"notes": ["The plasma frequency is 3.35 eV in the ab plane and 2.04 along c, with a root mean square of 2.98. On their own k-mesh, these sums have 1.92 states per eV and atom at the Fermi level.", "The resistivity times λ is 13.1 × 10⁻¹⁶ Ω m² in the ab plane and 17.0 along c, with a harmonic mean of 14.2.", "The remaining notes are on the crystal's structure and ground state.", "Its volume ends 6% larger than in the measured structure from which it began, which is beyond the usual error.", "The crystal's relaxation began in space group P6_3mc with 6 atoms in the primitive cell, and ended within 0.03 Å of the higher symmetry of space group P6_3/mmc.", "The crystal lies 16 meV per atom above another structure of this formula, one from Alexandria in space group Pnma.", "The magnetic order is undecided, since the lowest states are too close to rank with confidence. DFT often gives a metal weak moments that the real one lacks, so this one's may not be real.", "Spin–orbit coupling takes the ground state's density of states at the Fermi level from 1.58 to 2.43 per eV per atom. So large a change may come from a sharp peak, and is then unreliable.", "Spin–orbit coupling takes the ground state's largest spin moment from 0.37 to 0.23 μB."]}, "run_times": {"this_property": ["r²SCAN single point with band energies, 19 runs (12 atoms, 504 k-points, spin-polarised): from 33 s (bands at 168 k-points) to 94 s (bands at 320 k-points) on 16 vCPUs (AMD EPYC), summing to 21 min.", "BoltzTraP2, band interpolation and Boltzmann transport, 5 runs (12 atoms, 28 bands): from 9 s (69 irreducible k-points) to 70 s (2,655 irreducible k-points) on 4 vCPUs (AMD EPYC), summing to 1.9 min.", "Together these used 5.6 vCPU-hours."]}}